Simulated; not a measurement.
{"formula": "Zr2N2Se", "space_group": "P6_3/mmc", "property": "large polarons", "method": {"name": "r²SCAN, by Fröhlich's model and Feynman's solution of it, from the band masses, the Born charges and the vibrations at Γ", "program": "dft", "known_error": "In our tests on six simple semiconductors and halides, the electrons' coupling lay within 20% of the value that follows from measurements in five (listed by Devreese, arXiv:cond-mat/0004497) and was half of it in CuCl (whose measured phonon we took from memory), and holes, edges of d or f bands and compounds of Pb, Bi or Po weren't tested."}, "notes": ["Spin–orbit coupling is left out. Where the edge is made of the p, d or f levels of Se, it can change a mass severalfold, and the other values change with the mass.", "Masses are in electron masses, at the polar phonons' energy from each band edge, and α is the Fröhlich coupling. The model leaves out short-range forces, which can trap a carrier whatever its α."], "caution": "Some of these results are doubtful; see the notes after them.", "values": {"electron_frohlich_coupling": 0.648, "electron_polaron_binding_meV": 40, "electron_polaron_mass_m_e": 0.47, "hole_frohlich_coupling": 0.669, "hole_polaron_binding_meV": 42, "hole_polaron_mass_m_e": 0.53, "mean_longitudinal_polar_phonon_meV": 61}, "structure": {"cell": {"a": 3.653, "c": 13.259}, "sites": [["Zr", "4f", "1/3", "2/3", 0.0982], ["N", "4f", "1/3", "2/3", 0.5658], ["Se", "2b", 0, 0, 0.25]], "relaxed_in": "r²SCAN", "starting_structure": "a calculated one from the Materials Project"}, "ground_state": {"method": "r²SCAN", "program": "dft", "energy_above_hull_meV_per_atom": 0, "magnetic_order": "none"}, "notes_on_the_results": {"notes": ["ε∞ is 9.33 and ε₀ is 22.9, and 1/ε∞ − 1/ε₀, as a mean over directions, is 0.0632. The longitudinal polar modes that screen most lie between 25 and 82 meV. One mean stands for them only roughly.", "Electrons, at K: the conductivity mass is 0.42, and α uses ⟨√m⟩² = 0.44. Summed over the polar modes, α is 0.65, and with a mean phonon of 61 meV the length √(ħ/2mω) is 12.0 Å. The polaron is bound by 39.7 meV, and its mass is 0.47.", "Holes, at Γ: the conductivity mass is 0.47, and α uses ⟨√m⟩² = 0.48. Summed over the polar modes, α is 0.67, and with a mean phonon of 62 meV the length √(ħ/2mω) is 11.4 Å. The polaron is bound by 41.6 meV, and its mass is 0.53.", "With so narrow a calculated gap, ε∞ and a light band's mass can be far off, and the polarons' values with them.", "The remaining notes are on the crystal's structure and ground state.", "Learned potentials relaxed some other structures of this formula and put them higher, and DFT didn't calculate them, so one may still be lower.", "At its size, the gap in r²SCAN is typically 20 to 40% too narrow, by our tests, and can be under half the real one."]}, "run_times": {"this_property": ["r²SCAN DFPT Γ-point phonons, permittivity and Born charges with their ground state (10 atoms, 128 k-points, 128-point k-mesh for the density and further k-points of its own for the field's response): 19 s on 16 vCPUs (AMD EPYC).", "r²SCAN single point with band energies, 3 runs (10 atoms, 243 k-points): from 9 s (bands at 1 k-point) to 12 s (bands at 57 k-points) on 4 vCPUs (AMD EPYC), summing to 32 s.", "Together these used 7.2 vCPU-minutes."]}}